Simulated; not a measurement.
{"formula": "Pd3ZnIn2", "space_group": "P4/mmm", "property": "optical response and colour of a metal", "method": {"name": "r²SCAN", "program": "dft", "known_error": "In our tests on 21 metals, its reflectance near 633 nm missed the measured one by 4 percentage points in the median, but by 19 to 28 in copper, TiN and AuAl₂, and in an earlier test by 38 in VN."}, "notes": ["The spectrum is that of independent particles, without local fields or spin–orbit coupling. The free electrons' damping isn't calculated, but taken as 0.1 eV. The transitions between bands are smeared by 0.1 eV, and their lifetimes, which would smooth peaks and dips, are left out.", "A reflectance is a flat surface's at normal incidence, and the colour is that of its mirror reflection in daylight. They and ε are means over polarisations. The film is free-standing and has that mean ε, and the sunlight is AM1.5G. The sphere is far smaller than the wavelength, and a value for a range is a mean over photon energy. The dip is the lowest clear local minimum from 390 to 750 nm, and its place is only rough.", "The lowest plasmon is taken as the first energy at which ε₁ rises through zero with an ε₂ under 2, or under 5 if that zero is sharp. The strongest peak of energy loss can lie far higher. Over 8 eV ε₁ often grazes zero, so the plasmon can be many eV wide, and another zero could have counted. Its energy hasn't been tested against measurement."], "structure": {"cell": {"a": 3.188, "c": 9.605}, "sites": [["Pd", "1a", 0, 0, 0], ["Pd", "2g", 0, 0, 0.3495], ["Zn", "1d", 0.5, 0.5, 0.5], ["In", "2h", 0.5, 0.5, 0.176]], "relaxed_in": "r²SCAN", "starting_structure": "a calculated one from the Alexandria database"}, "values": {"unscreened_plasma_energy_of_free_electrons_eV": 7.26, "least_unscreened_plasma_energy_over_polarisations_eV": 6.73, "polarisation_of_plasmon_and_onset": "across c", "lowest_plasmon_eV": 11.95, "interband_onset_eV": null, "reflectance_percent": {"450 nm": 39, "550 nm": 42, "633 nm": 74, "650 nm": 78}, "permittivity_at_633_nm": {"ε1": -7.1, "ε2": 3.7}, "dip_in_reflectance": {"wavelength_nm": 500, "reflectance_percent": 33}, "interband_ε2": {"0.5 eV": 49, "0.75 eV": 26, "1 eV": 12, "1.25 eV": 5.0, "1.5 eV": 2.9, "2 eV": 3.2, "3 eV": 8.5, "5 eV": 6.9}, "plasmonic_quality_−ε1/ε2_at_633_nm": 1.9, "colour_CIELAB": {"L*": 75, "a*": 21, "b*": 11, "C*": 24}, "sunlight_absorbed_by_an_opaque_piece_percent": 27, "daylight_through_a_10_nm_film_percent": 59, "width_of_hyperbolic_range_eV": 0.0, "absorption_of_a_small_sphere_in_water_um2_per_um3": {"400 to 700 nm": 33, "700 to 1350 nm": 1.9}, "mean_interband_ε2_from_800_to_2500_nm": 15}, "ground_state": {"method": "r²SCAN", "program": "dft", "energy_above_hull_meV_per_atom": 25, "magnetic_order": "none"}, "notes_on_the_results": {"notes": ["The free electrons' plasma energy is 7.26 eV (7.5 across c and 6.7 along c). The plasmon is given for light polarised across c, where the crystal conducts best. That polarisation's ε₁ first rises through zero at 2.39 eV, but with an ε₂ of 5.9 that is too damped to count as a plasmon. The lowest zero that is sharp, or has little loss, is the plasmon at 11.95 eV.", "Up to 8 eV, the mean ε₂ of the transitions between bands has local peaks of 9.0 at 2.9 eV, 8.5 at 4.6 eV and 6.9 at 6.2 eV. For light polarised across c, the ε₂ of the transitions between bands is already over 1 at 0.3 eV, the lowest energy that is looked at, so no onset is given. A clear window, in which it stays under 1 just above the plasmon, is looked for only where the plasmon lies under 5 eV.", "At 633 nm, depending on the polarisation, it reflects 72% across c and 77% along c, a contrast of 5 points.", "Between 0.5 and 5 eV, a small sphere of it in water absorbs with its most prominent peak at 2.13 eV, where its cross-section for each volume is 52 μm² per μm³ and ε is −3.3 + 4.2i for the polarisation that absorbs most. By 5 eV that cross-section has risen further, to 64. The sphere's plasmon needs ε₁ near −3.5 and a small ε₂.", "From 5.03 eV to 5.42 eV, ε₁ is negative for one polarisation and positive for another, and that is the widest of several such stretches. But to count as hyperbolic it has to be larger in size than ε₂ in both, and no such range is 0.05 eV wide. Within that stretch it comes nearest at 5.32 eV, where ε is −0.26 + 6.0i across c and 0.25 + 6.0i along c."]}, "run_times": {"this_property": ["r²SCAN single point with independent-particle optics (6 atoms, 588 k-points, 147-point k-mesh for the optics, 93 bands, k·p interpolation between the k-points): 43 s on 4 vCPUs (AMD EPYC)."]}}